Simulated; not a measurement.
{"formula": "MgFe2NiC", "space_group": "P4/mmm", "property": "altermagnetism and spin splitting", "method": {"name": "r²SCAN", "program": "dft", "known_error": "Its classing of a given order agreed with a second analysis for all 137 antiferromagnets in our tests, so it is as sure as the calculated order and structure."}, "notes": ["In the calculated order, spins are opposed in half of the Fe–Fe pairs at 2.73 Å and in 2/3 at 3.86 Å. The real crystal's pattern can be another.", "The remaining notes are on the crystal's structure and ground state.", "r²SCAN puts the magnetic metals Cr, Fe and Co too low in energy beside many of their compounds, so one that has been made can seem unstable, most of all where that element is among its competing phases.", "r²SCAN can give a metal moments that are too large, or that the real one lacks, and can choose the wrong order."], "caution": "The crystal's structure or ground state is in some doubt; see the notes after the results.", "structure": {"cell": {"a": 3.857, "c": 3.859}, "sites": [["Mg", "1a", 0, 0, 0], ["Fe", "2e", 0, 0.5, 0.5], ["Ni", "1c", 0.5, 0.5, 0], ["C", "1d", 0.5, 0.5, 0.5]], "relaxed_in": "r²SCAN", "starting_structure": "a calculated one from the Alexandria database"}, "values": {"is_altermagnet": false, "largest_spin_moment_within_a_sphere_μB": 2.28, "best_other_order_less_best_altermagnet_meV_per_magnetic_atom": -153}, "ground_state": {"method": "r²SCAN", "program": "dft", "energy_above_hull_meV_per_atom": 122, "magnetic_order": "antiferromagnetic"}, "notes_on_the_results": {"notes": ["It isn't an altermagnet, since a translation takes one spin's atoms to the other's, which makes the two spins' bands the same at every k-point. Of the orders that were searched, the best altermagnet lies 153 meV per Fe higher. That compares the best order of each sort on the structure and k-points of the search's rougher runs, and so leaves out what each gains by relaxing.", "The remaining notes are on the crystal's structure and ground state.", "In its magnetic order, a distortion strains the crystal by up to 2.6%, which is averaged out in the structure that is given."]}}